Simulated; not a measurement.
{"formula": "K2LiNbO4", "space_group": "P2_1/c", "property": "spin–orbit splittings at the band edges", "method": {"name": "r²SCAN with spin–orbit coupling", "program": "dft", "known_error": "In our tests on 11 semiconductors with no atom heavier than tellurium, r²SCAN's split-off energies were typically 5% under the measured ones (in Carrier and Wei, arXiv:cond-mat/0403409), while its gaps are usually too narrow, and its spin splittings have had only one test against measurement (Sakano et al., arXiv:1205.3005)."}, "notes": ["The bands, and so the gap, were made self-consistent with spin–orbit coupling, with no atom moved.", "The crystal has an inversion, which with time reversal keeps every level twofold, so no band's spins are split.", "Coordinates of k are in the reciprocal axes of the conventional cell.", "The remaining notes are on the crystal's structure and ground state.", "In a wide-gap oxide of Ti, V, Nb, Ta, Mo or W, the gap in r²SCAN is typically 0 to 15% below the measured edge of absorption, by our tests."], "caution": "The crystal's structure or ground state is in some doubt; see the notes after the results.", "structure": {"cell": {"a": 5.728, "b": 8.417, "c": 10.808, "beta": 87.95}, "sites": [["K", "4e", 0.2533, 0.0122, 0.3779], ["K", "4e", 0.2154, 0.2614, 0.6331], ["Li", "4e", 0.216, -0.0083, 0.8247], ["Nb", "4e", 0.2986, 0.7148, 0.5921], ["O", "4e", 0.1001, 0.5696, 0.6684], ["O", "4e", 0.2836, 0.6998, 0.4213], ["O", "4e", 0.2303, 0.5727, 0.1297], ["O", "4e", 0.3964, 0.18, 0.8641]], "relaxed_in": "r²SCAN", "starting_structure": "a calculated one from the Materials Project"}, "values": {"r²SCAN_gap_without_the_coupling_eV": 4.99, "r²SCAN_gap_with_the_coupling_eV": 4.99, "valence_top_at": "near k = (0, 0, 0.25)", "conduction_bottom_at": "Γ", "valence_spin_splitting_meV": 0, "valence_spin_splitting_coefficient_α_eV_Å": 0, "conduction_spin_splitting_meV": 0, "conduction_spin_splitting_coefficient_α_eV_Å": 0}, "ground_state": {"method": "r²SCAN", "program": "dft", "energy_above_hull_meV_per_atom": 18, "magnetic_order": "none"}, "notes_on_the_results": {"notes": ["Without the coupling, neither edge is a threefold level that lies clear of the other bands, so no split-off energy is given.", "The remaining notes are on the crystal's structure and ground state.", "The crystal's relaxation moved far from the starting structure."]}, "run_times": {"this_property": ["r²SCAN+SOC single point with band energies (32 atoms, 24 k-points, with a search for the band edges over many further k-points): 33 s on 16 vCPUs (Intel Xeon)."]}}